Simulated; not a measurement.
{"formula": "Zr4CrBi2", "space_group": "I4/mcm", "property": "orbital make-up of the electronic states", "method": {"name": "r²SCAN, with Löwdin's projections of the states", "program": "our DFT code", "known_error": "In our tests on 61 crystals, our DFT code and VASP agreed within 0.05 eV on a centre and 1 point on a share nine times in ten, but another choice of orbitals often changes a share by 10 to 60% of itself, and typically moves a centre by 0.1 eV, or by 0.3 for an early metal's d and 0.7 for a metal's p."}, "notes": ["Our DFT code projects the states on free atoms' orbitals, made orthogonal by Löwdin's method, and our own script averages over energy, so counts and shares are approximate.", "A shell's centre is the mean energy of the middle 80% of its filled states, over all its element's atoms, and its marks are the means around their 10% and 90% points. Its count includes its share of the bonds, so a formally empty shell has one too.", "Energies are from the Fermi level, and states are counted down to −17 eV. A shell may have gaps between its marks, so its centre is a mean and needn't be a level. Weight in a distant band can pull a mark far out, and the centre too.", "Densities of states are of both spins, and are converged to about 5%, except beside narrow peaks and in dips. Those at the Fermi level are averaged over about 0.1 eV, so beside a steep edge they take in its tail.", "The rest of the states lies in shells that aren't named, such as most elements' outer s, or in no orbital, as between the atoms. Most metals' empty p shells aren't projected on, so their neighbours' counts and shares take in part of that weight.", "These states are calculated without spin–orbit coupling, which would split Bi 6p.", "The remaining notes are on the crystal's structure and ground state.", "r²SCAN puts the magnetic metals Cr, Fe and Co too low in energy beside many of their compounds, so one that has been made can seem unstable, most of all where that element is among its competing phases.", "r²SCAN can give a metal moments that are too large, or that the real one lacks, and can choose the wrong order."], "values": {"filled_shells": {"Zr 4d": {"electrons_per_atom": 3.0, "centre_eV": -1.56, "lower_mark_eV": -3.7, "upper_mark_eV": -0.3}, "Cr 3d": {"electrons_per_atom": 5.0, "centre_eV": -1.6, "lower_mark_eV": -2.6, "upper_mark_eV": -0.6}, "Bi 6s": {"electrons_per_atom": 1.7, "centre_eV": -10.88, "lower_mark_eV": -11.3, "upper_mark_eV": -8.5}, "Bi 6p": {"electrons_per_atom": 3.7, "centre_eV": -2.45, "lower_mark_eV": -4.1, "upper_mark_eV": -0.7}}, "states_at_the_fermi_level_per_eV_per_atom": 0.18, "mean_states_per_eV_per_atom_in_ranges_from_the_fermi_level": {"−1.5 to 0 eV": 1.09, "−0.3 to 0 eV": 0.7, "0 to 0.3 eV": 0.11, "0 to 1.5 eV": 0.72}, "shares_at_the_fermi_level_percent": {"Zr 4d": 74, "Bi 6p": 12, "Cr 3d": 6, "the rest": 8}, "states_at_the_fermi_level_per_eV_per_atom_of_its_element": {"Zr 4d": 0.23, "Cr 3d": 0.079, "Bi 6s": 0.003, "Bi 6p": 0.073}}, "structure": {"cell": {"a": 11.09, "c": 5.536}, "sites": [["Zr", "16k", 0.0809, 0.1963, 0], ["Cr", "4a", 0, 0, 0.25], ["Bi", "8h", 0.1414, 0.6414, 0]], "relaxed_in": "r²SCAN", "starting_structure": "a guess, made by putting other elements into another crystal's structure, and relaxing or resizing it with learned potentials"}, "ground_state": {"method": "r²SCAN", "program": "our DFT code", "energy_above_hull_meV_per_atom": 7, "magnetic_order": "ferrimagnetic"}, "notes_on_the_results": {"notes": ["Within 1.5 eV of the Fermi level the density of states, per eV and atom and averaged over about 0.1 eV, is highest (1.43) at −0.70 eV. It stays above half of that from −2.98 to −0.12 eV, which reaches beyond those 1.5 eV. Within 1.5 eV of the Fermi level it is lowest (0.10) at +0.20 eV."]}, "run_times": {"this_property": ["Our DFT code, r²SCAN single point with density of states (14 atoms, 7×7×7 k-mesh, 13×13×13 k-mesh for the density of states, spin-polarised): 2.2 min on 16 vCPUs (AMD EPYC)."]}}